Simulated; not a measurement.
{"formula": "CaMg2P2", "space_group": "P-3m1", "property": "effective masses", "method": {"name": "r²SCAN without spin–orbit coupling or phonons, as the bare bands' conductivity masses, averaged over each edge's carriers at 300 K", "program": "The DFT code and BoltzTraP2 26.3.1", "known_error": "In our tests against HSE06 with spin–orbit coupling, r²SCAN's mean masses were 8% off for the electrons of 12 semiconductors and 13% off for the holes of nine, which were mostly too light."}, "notes": ["A carrier's mass is the harmonic mean over directions.", "The distance to the next band is the least at one k-point, among the states within 0.1 eV of the edge.", "The remaining notes are on the crystal's structure and ground state.", "The gap in r²SCAN is typically 20 to 30% too narrow, by our tests."], "values": {"electron_mass_mₑ": 0.43, "electron_masses_by_direction_mₑ": {"in the ab plane": 0.31, "along c": 2.2}, "electron_density_of_states_mass_mₑ": 1.6, "effective_density_of_conduction_states_at_300_K_per_cm3": 5.1e+19, "conduction_bottom_at": "M", "distance_to_the_next_conduction_band_eV": 1.3, "hole_mass_mₑ": 0.52, "hole_masses_by_direction_mₑ": {"in the ab plane": 1.2, "along c": 0.25}, "hole_density_of_states_mass_mₑ": 0.65, "effective_density_of_valence_states_at_300_K_per_cm3": 1.3e+19, "valence_top_at": "Γ", "distance_to_the_next_valence_band_eV": 0.05}, "structure": {"cell": {"a": 4.231, "c": 6.948}, "sites": [["Ca", "1a", 0, 0, 0], ["Mg", "2d", "1/3", "2/3", 0.3651], ["P", "2d", "1/3", "2/3", 0.7463]], "relaxed_in": "r²SCAN", "starting_structure": "a calculated one, made by putting other elements into a structure from the Materials Project or the Crystallography Open Database and relaxing it with the learned potential PET-OMat"}, "ground_state": {"method": "r²SCAN", "program": "dft", "energy_above_hull_meV_per_atom": 0, "magnetic_order": "none"}, "run_times": {"this_property": ["r²SCAN single point with band energies, 6 runs (5 atoms, 144 k-points): from 6 s (bands at 69 k-points) to 11 s (bands at 98 k-points) on 4 vCPUs (AMD EPYC), summing to 51 s.", "BoltzTraP2, band interpolation and Boltzmann transport (5 atoms, 4 bands, 623 irreducible k-points): 50 s on 4 vCPUs (AMD EPYC).", "Together these used 6.7 vCPU-minutes."]}}